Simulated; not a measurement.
{"formula": "SrBe2N2", "space_group": "I4/mcm", "property": "point defect", "of": {"defect": "interstitial H"}, "method": {"name": "HSE06 supercell at one k-point, with the atoms held where r²SCAN left them after a search in PBEsol, and corrected for its size", "program": "VASP 6.6.1, with our DFT code for the band gap and the permittivities, and pydefect 0.10.1 for the correction", "known_error": "Hydrogen's levels were 0.09 eV from measured ones on average in eight semiconductors, though in wide gaps it came out deep where a shallow state is also seen."}, "notes": ["Charges from +1 to −1 were calculated, in a supercell of 80 atoms whose images lie 10.9 Å apart. There, at one mean-value k-point, away from Γ, VASP relaxed nine defect structures with PBEsol, and then, with r²SCAN, the best at each charge that the defect held. A relaxation stops, often at its first step in the second functional, once it is predicted to gain under 4 meV more in the first or 8 meV in the second, and that gain is counted. One that runs out of steps may have up to 50 meV left. The size correction (after Kumagai and Oba) uses a static permittivity of 10.3 to 15.2 by axis.", "Only its likeliest places were calculated, so a lower one may have been missed. Only the nearest neighbours are listed, so longer bonds may be left out.", "The remaining notes are on the crystal's structure and ground state.", "The gap in r²SCAN is typically 20 to 30% too narrow, by our tests."], "caution": "Some of these results are doubtful; see the notes after them.", "values": {"host_band_gap_eV": 3.06, "stable_charges": [1, -1], "transition_levels": [{"charges": "+1/-1", "above_valence_band_eV": 2.22, "below_conduction_band_eV": 0.84}]}, "structure": {"cell": {"a": 5.598, "c": 7.564}, "sites": [["Sr", "4a", 0, 0, 0.25], ["Be", "8h", 0.127, 0.627, 0], ["N", "8h", 0.3321, 0.8321, 0]], "relaxed_in": "r²SCAN", "starting_structure": "a measured one from the Crystallography Open Database"}, "ground_state": {"method": "r²SCAN", "program": "our DFT code", "energy_above_hull_meV_per_atom": 0, "magnetic_order": "none"}, "notes_on_the_results": {"notes": ["VASP then ran HSE06 on four of the defect's structures and on the perfect cell, with the atoms held. Those are the states that were stable in r²SCAN or might become so, and the hybrid hasn't tested any other charge. The valence-band top is the perfect cell's highest level, moved by r²SCAN's step from its k-point to the true top, and the gap of 3.1 eV is HSE06's by our DFT code.", "As the Fermi level rises through the gap, the defect's charge goes from +1 to −1. (+1/−1) lies 2.22 eV above the valence-band top and 0.84 eV below the conduction-band bottom. It takes more than one electron at once (negative U), and there the charge 0 lies 0.80 eV higher by a hydrogen-like estimate.", "Counting from the valence-band top, the study from r²SCAN's energies, in the same gap, has (+1/−1) at 2.21 eV.", "At a charge of +1, it has 1 N at 1.03 Å. At a charge of −1, it has 1 Be at 1.56 Å and 2 Sr at 2.33 Å.", "HSE06 often makes so wide a gap too narrow, by a few tenths of an eV or, in the widest, by over 2 eV, so levels may lie further from one edge or both than is given, and one just inside the true gap may be missed."]}, "run_times": {"this_property": ["Our DFT code, r²SCAN single point (10 atoms, 75 k-points): 5 s on 4 vCPUs (Intel Xeon 6975P-C).", "Our DFT code, HSE06 single point with band energies (10 atoms, 75 k-points, bands at 6 k-points): 44 s on 16 vCPUs (AMD EPYC).", "Our DFT code, r²SCAN single point with band energies (10 atoms, 6×6×6 k-mesh, bands at 4 k-points): 7 s on 4 vCPUs (Intel Xeon 6975P-C).", "Our DFT code, r²SCAN DFPT Γ-point phonons, permittivity and Born charges with their ground state (10 atoms, 5×5×5 k-mesh, further k-points of its own for the field's response): 14 s on 16 vCPUs (AMD EPYC).", "pydefect, finite-size charge corrections, 14 runs: 2 to 3 s each on 4 vCPUs, summing to 32 s.", "Its runs, timed or not, include those on the perfect crystal, and the semilocal search for the defect's structures."]}}